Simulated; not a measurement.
{"formula": "Sr3Ta6Si4O26", "space_group": "P-62m", "property": "self-trapping of a carrier as a small polaron", "of": {"carrier": "electron"}, "method": {"name": "r²SCAN supercell at one k-point, searched from several distortions in PBEsol, with the carrier's self-interaction avoided by taking its energy from an orbital of the distorted, neutral cell and its forces from a run with a twentieth of it", "program": "VASP 6.6.1, with our DFT code for the permittivities", "known_error": "In 34 cases in oxides and halides, of which only three were free holes, it agreed with measurement on whether a carrier traps itself."}, "notes": ["A starting distortion around a single atom was calculated for Ta, and for no other element.", "Only a few of the crystal's bonds and sites were distorted, so a trap elsewhere isn't ruled out.", "The values leave out spin–orbit coupling.", "The remaining notes are on the crystal's structure and ground state.", "In a wide-gap oxide of Ti, V, Nb, Ta, Mo or W, the gap in r²SCAN is typically 0 to 15% below the measured edge of absorption, by our tests."], "values": {"trapping_energy_eV": 0.0}, "structure": {"cell": {"a": 8.932, "c": 7.633}, "sites": [["Sr", "3f", 0.3993, 0, 0], ["Ta", "6i", 0.7616, 0, 0.255], ["Si", "4h", "1/3", "2/3", 0.2891], ["O", "2d", "1/3", "2/3", 0.5], ["O", "3f", 0.7848, 0, 0], ["O", "3g", 0.713, 0, 0.5], ["O", "6i", 0.187, 0, 0.2713], ["O", "12l", 0.1774, 0.6868, 0.2061]], "relaxed_in": "r²SCAN", "starting_structure": "a measured one from the Crystallography Open Database"}, "ground_state": {"method": "r²SCAN", "program": "our DFT code", "energy_above_hull_meV_per_atom": 5, "magnetic_order": "none"}, "notes_on_the_results": {"notes": ["The supercell has 117 atoms, and its images lie 11.7 Å apart. In that cell, at one mean-value k-point, away from Γ, VASP relaxed two starting distortions with PBEsol, in which none bound the electron, and then the likeliest of them with r²SCAN. In r²SCAN, at that k-point, the undistorted cell's lowest empty orbital is 95% on Ta, counting only what lies within spheres about the atoms, which would miss much of it if it is s-like.", "No self-trapped electron was found. From the likeliest starting structure it spread too far to count as localised in both functionals, even when the forces that it exerts on the atoms were artificially increased. So the trapping energy is given as 0. A large polaron, wider than the cell, isn't ruled out."]}, "run_times": {"this_property": ["Our DFT code, r²SCAN DFPT Γ-point phonons, permittivity and Born charges with their ground state (39 atoms, 3×3×3 k-mesh, further k-points of its own for the field's response): 2.7 min on 16 vCPUs (AMD EPYC).", "pydefect, finite-size charge corrections, 3 runs: 3 to 5 s each on 4 vCPUs (AMD EPYC), summing to 12 s."]}}